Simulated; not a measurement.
{"material": "amorphous SiO₂/largely crystalline HfO₂ with an oxide layer of 75% Ga and 25% Ge", "family": "dipole layers between amorphous silica and largely crystalline hafnia", "design": {"dopant": "Ge", "codopant": "Ga", "share": 75}, "added_cations_1e14_per_cm2": {"Ga": 5.44, "Ge": 1.81}, "method": "Learned potentials made this structure. NEP89 quenched the two films, and PET-MAD relaxed them, and then, with every mass set to 25 u, melted the middle of the stack at 5000 K, held it at 3200 K for 4.5 ps, cooled it to 1400 K in 9 ps and then to 100 K, and relaxed it. r²SCAN at 500 eV (PAW, Γ point, dipole correction) then relaxed it for up to 12 steps, towards 0.12 eV/Å. Atoms tagged 0 stayed where the potentials put them, and those tagged 2 moved as one body. The undoped stacks' and crystalline oxides' values were calculated beforehand in the DFT code, with the same PAW files. A threshold shift is the vacuum step of a blank, which is the same stack with a layer of HfO₂, less this stack's.", "check_against_measurements": "This method missed its check: for six elements, differences between mean shifts were 0.32 V off, where 0.25 was allowed and predicting no change gives 0.44. That supports a large change's direction, and not its size. The other quantities are unchecked. No measured shift was compared for Ga. No measured shift was compared for Ge.", "limits": "There is no silicon channel, gate metal or fixed charge, and the layer was put at the interface by hand. The potentials have no explicit long-range electrostatics. PET-MAD's energies favour large dipoles more than r²SCAN's do, so it probably exaggerates differences between layers. The slab's free faces can set its gap. The melt's height is fixed by an assumed volume for each oxide, which the added thickness mostly repeats.", "note": "This is one small glass. Its step scatters from glass to glass by 0.6 to 1.2 V, depending on the layer, so only the mean of many is a prediction. A state's shares are as the DFT code divides it among the atoms, and another division would give other shares.", "zero_of_the_shifts": "The blank only adds HfO₂ to HfO₂, which should shift nothing, yet its vacuum step lies 0.26 ± 0.05 V from that of the stack with no layer, for an unknown cause. So the zero of these shifts is unsure by about that much, and those from the blank were mostly more negative than the measured ones.", "threshold_shift_of_all_cells_V": {"mean": 0.175, "standard_error": 0.072, "cells": 128, "mean_from_the_stack_with_no_layer": 0.44}, "r2SCAN": {"vacuum_step_hafnia_less_silica_eV": -1.647, "slab_gap_eV": 4.446, "highest_filled_state_shares": {"O": 0.95, "Si": 0.0, "Hf": 0.04, "Ge": 0.0, "Ga": 0.0}, "lowest_empty_state_shares": {"O": 0.55, "Si": 0.03, "Hf": 0.22, "Ge": 0.04, "Ga": 0.17}, "threshold_shift_V": -0.249, "largest_force_left_eV_per_angstrom": 0.051, "dopants": {"Ga": {"effective_coordination_number": 4.16, "oxygen_bond_angstrom": 1.87, "share_of_its_oxygens_on_Si": 0.33, "share_of_its_oxygens_on_Hf": 0.62}, "Ge": {"effective_coordination_number": 3.95, "oxygen_bond_angstrom": 1.747, "share_of_its_oxygens_on_Si": 0.71, "share_of_its_oxygens_on_Hf": 0.0}}, "Si_O_Si_bridges": 38, "oxygens_on_one_Si": 20, "O_O_bonds": 0}, "structure_from_the_learned_potentials": {"cell_angstrom": [10.5, 10.5, 29.0], "elements": "O O O O Si Si O Si Si Si Si O O Si O O O O Si O O O Si O O O Si Si O Si Si Si Si O O O O Si O O O Si O Si O O O O Si O O O O O O Si Si O Si O O O O O Si O O O O Si O O Hf O O O O O O O O O O O O O O Hf O Hf O Hf O O Hf O O O O O Hf Hf O Hf O O O O O Hf O Hf Hf Hf O Hf O Hf O Hf O O O O O O Hf Hf Hf O Hf O O O Hf Hf Hf O O O O Hf Hf O Ge O O Ga Ga Ge O O Ga Ga O Ga O O O O O O Ga O O", "tags": "111001101011111101001001001001000101011101111011100000110100111010100101112111121122211222112212121121212222222112221212121211122212112121121112111111111111111111111", "positions_angstrom": [[1.442, 4.402, 11.17], [9.183, 10.06, 12.261], [9.565, 9.046, 17.125], [1.158, 9.436, 7.406], [10.282, 9.322, 8.212], [8.206, 8.803, 11.98], [3.14, 6.771, 11.214], [3.871, 9.848, 6.72], [9.31, 7.608, 16.44], [7.702, 5.45, 6.671], [3.917, 0.146, 9.588], [4.933, 9.564, 10.3], [0.68, 6.74, 10.05], [7.092, 8.861, 14.882], [0.493, 9.907, 14.932], [2.059, 4.029, 13.632], [6.388, 6.367, 6.472], [7.28, 8.594, 13.276], [8.786, 3.986, 9.064], [4.925, 8.612, 6.55], [10.299, 4.456, 9.156], [4.45, 1.598, 9.041], [5.206, 7.167, 7.233], [7.936, 7.622, 15.578], [5.641, 7.363, 8.798], [8.546, 9.056, 5.632], [4.843, 3.73, 16.479], [4.771, 2.083, 7.528], [7.656, 3.997, 5.937], [1.041, 5.181, 9.816], [1.164, 9.407, 5.794], [3.706, 4.853, 8.128], [9.131, 0.048, 6.035], [4.671, 4.879, 9.499], [3.899, 6.18, 7.192], [9.865, 4.263, 12.782], [9.299, 10.493, 7.664], [8.723, 3.358, 12.037], [3.69, 10.131, 12.911], [0.511, 0.472, 17.935], [9.624, 7.906, 7.751], [9.932, 0.899, 12.756], [4.294, 4.156, 15.026], [4.432, 0.798, 13.717], [4.44, 4.716, 12.463], [0.422, 7.996, 5.386], [2.6, 0.514, 10.389], [7.326, 8.867, 10.605], [5.882, 8.23, 10.192], [3.931, 3.467, 7.296], [6.352, 2.299, 7.396], [4.395, 0.877, 6.485], [0.125, 0.099, 5.328], [2.744, 9.601, 5.535], [2.448, 9.414, 16.34], [0.912, 4.67, 12.676], [9.46, 7.758, 6.116], [1.356, 8.63, 11.835], [7.792, 2.586, 6.742], [8.871, 6.288, 5.895], [7.554, 3.167, 13.133], [8.186, 3.868, 10.571], [9.317, 7.646, 11.646], [8.246, 1.367, 5.753], [3.671, 3.794, 13.555], [8.867, 2.793, 7.953], [1.041, 0.899, 12.898], [2.251, 5.004, 8.827], [7.91, 5.144, 8.277], [0.142, 8.03, 10.82], [3.472, 9.816, 8.308], [10.458, 9.281, 9.807], [1.755, 2.314, 18.016], [0.091, 7.081, 15.624], [1.431, 9.402, 23.669], [5.665, 5.841, 19.794], [0.942, 4.257, 18.123], [9.023, 6.715, 17.788], [6.532, 7.826, 18.311], [6.674, 5.903, 23.672], [3.181, 9.405, 20.067], [1.15, 7.502, 18.257], [1.746, 7.651, 21.852], [9.489, 9.406, 23.619], [9.486, 5.911, 23.626], [0.296, 5.854, 20.057], [0.378, 2.327, 19.592], [5.526, 0.654, 23.24], [4.276, 4.161, 21.659], [8.118, 5.907, 22.15], [8.547, 2.17, 16.359], [4.804, 7.802, 19.604], [4.276, 0.654, 21.654], [7.002, 4.156, 21.856], [7.392, 1.886, 14.648], [7.001, 0.655, 21.856], [3.164, 5.812, 19.754], [4.232, 5.914, 23.617], [5.688, 2.469, 19.275], [8.326, 5.966, 20.055], [5.53, 4.155, 23.244], [4.512, 0.725, 19.521], [7.0, 7.655, 21.858], [7.159, 5.915, 18.405], [1.749, 0.654, 21.852], [9.528, 0.655, 21.666], [9.488, 2.405, 23.621], [6.675, 9.405, 23.672], [1.747, 4.158, 21.846], [2.864, 9.403, 22.136], [4.233, 9.406, 23.609], [9.765, 0.548, 19.61], [1.973, 9.362, 18.432], [0.284, 0.653, 23.247], [9.527, 4.158, 21.667], [5.526, 7.654, 23.244], [1.177, 1.923, 16.093], [0.284, 4.154, 23.247], [8.279, 0.506, 18.157], [0.281, 7.652, 23.25], [0.455, 9.365, 19.879], [1.43, 5.9, 23.67], [8.431, 9.262, 19.966], [1.431, 2.407, 23.663], [6.02, 0.799, 13.727], [3.165, 2.53, 19.971], [9.664, 0.419, 16.209], [2.867, 5.905, 22.139], [8.116, 9.405, 22.148], [4.233, 2.406, 23.608], [9.782, 4.088, 19.571], [6.675, 2.405, 23.668], [5.585, 4.81, 17.484], [3.057, 0.683, 18.15], [8.118, 2.405, 22.146], [9.864, 7.624, 19.565], [2.865, 2.406, 22.134], [6.045, 2.632, 16.245], [8.393, 2.346, 19.972], [9.529, 7.652, 21.666], [5.716, 9.576, 20.036], [4.458, 4.143, 19.461], [7.353, 2.332, 18.023], [4.276, 7.654, 21.656], [2.292, 7.277, 12.637], [2.78, 7.78, 14.189], [9.351, 1.361, 14.192], [1.388, 8.263, 15.278], [1.633, 5.825, 18.764], [4.552, 5.719, 11.043], [5.563, 8.815, 15.34], [7.822, 10.261, 15.374], [4.479, 9.62, 16.547], [2.182, 10.388, 11.964], [0.915, 6.263, 12.936], [7.04, 9.591, 18.659], [5.737, 6.985, 11.261], [3.859, 0.697, 15.276], [3.601, 3.421, 17.53], [5.651, 0.142, 17.744], [3.892, 8.34, 17.936], [9.483, 1.983, 11.644], [1.993, 0.524, 15.284], [3.906, 2.249, 13.184], [8.254, 4.13, 18.17]]}, "structure_after_r2SCAN": {"cell_angstrom": [10.5, 10.5, 29.0], "elements": "O O O O Si Si O Si Si Si Si O O Si O O O O Si O O O Si O O O Si Si O Si Si Si Si O O O O Si O O O Si O Si O O O O Si O O O O O O Si Si O Si O O O O O Si O O O O Si O O Hf O O O O O O O O O O O O O O Hf O Hf O Hf O O Hf O O O O O Hf Hf O Hf O O O O O Hf O Hf Hf Hf O Hf O Hf O Hf O O O O O O Hf Hf Hf O Hf O O O Hf Hf Hf O O O O Hf Hf O Ge O O Ga Ga Ge O O Ga Ga O Ga O O O O O O Ga O O", "tags": "111001101011111101001001001001000101011101111011100000110100111010100101112111121122211222112212121121212222222112221212121211122212112121121112111111111111111111111", "positions_angstrom": [[1.358, 4.328, 11.142], [9.128, 9.908, 12.285], [9.526, 8.79, 17.099], [1.158, 9.436, 7.406], [10.282, 9.322, 8.212], [8.163, 8.655, 11.986], [3.076, 6.602, 11.243], [3.871, 9.848, 6.72], [9.236, 7.342, 16.449], [7.702, 5.45, 6.671], [3.92, 0.142, 9.592], [4.904, 9.536, 10.316], [0.69, 6.721, 10.012], [7.039, 8.625, 14.885], [0.439, 9.672, 14.906], [2.035, 3.963, 13.594], [6.388, 6.367, 6.472], [7.257, 8.375, 13.283], [8.786, 3.986, 9.064], [4.925, 8.612, 6.55], [10.291, 4.468, 9.102], [4.45, 1.598, 9.041], [5.206, 7.167, 7.233], [7.859, 7.379, 15.593], [5.641, 7.363, 8.798], [8.546, 9.056, 5.632], [4.746, 3.494, 16.485], [4.771, 2.083, 7.528], [7.656, 3.997, 5.937], [1.028, 5.157, 9.797], [1.164, 9.407, 5.794], [3.706, 4.853, 8.128], [9.131, 0.048, 6.035], [4.671, 4.843, 9.494], [3.899, 6.18, 7.192], [9.833, 4.086, 12.816], [9.299, 10.493, 7.664], [8.675, 3.227, 12.044], [3.594, 9.98, 12.949], [0.412, 0.209, 17.954], [9.624, 7.906, 7.751], [9.864, 0.756, 12.756], [4.228, 3.996, 15.043], [4.354, 0.634, 13.76], [4.45, 4.536, 12.443], [0.422, 7.996, 5.386], [2.619, 0.511, 10.421], [7.279, 8.783, 10.63], [5.827, 8.182, 10.212], [3.931, 3.467, 7.296], [6.352, 2.299, 7.396], [4.395, 0.877, 6.485], [0.125, 0.099, 5.328], [2.744, 9.601, 5.535], [2.372, 9.148, 16.353], [0.854, 4.568, 12.659], [9.46, 7.758, 6.116], [1.326, 8.536, 11.824], [7.792, 2.586, 6.742], [8.871, 6.288, 5.895], [7.506, 3.004, 13.144], [8.209, 3.811, 10.579], [9.286, 7.535, 11.585], [8.246, 1.367, 5.753], [3.633, 3.659, 13.549], [8.867, 2.793, 7.953], [0.967, 0.763, 12.886], [2.251, 5.004, 8.827], [7.91, 5.144, 8.277], [0.111, 7.98, 10.788], [3.472, 9.816, 8.308], [10.444, 9.264, 9.812], [1.659, 2.029, 18.045], [0.018, 6.812, 15.634], [1.33, 9.089, 23.684], [5.581, 5.534, 19.827], [0.833, 3.96, 18.143], [8.931, 6.454, 17.8], [6.437, 7.53, 18.344], [6.572, 5.591, 23.687], [3.073, 9.083, 20.078], [1.066, 7.208, 18.287], [1.644, 7.339, 21.868], [9.388, 9.094, 23.635], [9.384, 5.598, 23.642], [0.214, 5.551, 20.083], [0.276, 2.035, 19.625], [5.425, 0.342, 23.256], [4.175, 3.849, 21.674], [8.017, 5.595, 22.165], [8.461, 1.895, 16.396], [4.704, 7.5, 19.621], [4.175, 0.342, 21.669], [6.9, 3.844, 21.871], [7.336, 1.695, 14.648], [6.899, 0.343, 21.871], [3.066, 5.511, 19.764], [4.131, 5.601, 23.632], [5.584, 2.173, 19.288], [8.242, 5.663, 20.067], [5.429, 3.843, 23.259], [4.414, 0.433, 19.541], [6.899, 7.343, 21.874], [7.065, 5.623, 18.424], [1.648, 0.342, 21.867], [9.427, 0.343, 21.681], [9.386, 2.093, 23.636], [6.574, 9.093, 23.687], [1.645, 3.845, 21.862], [2.763, 9.091, 22.151], [4.132, 9.094, 23.624], [9.664, 0.257, 19.622], [1.868, 9.076, 18.441], [0.182, 0.341, 23.262], [9.426, 3.845, 21.682], [5.424, 7.342, 23.26], [1.106, 1.648, 16.116], [0.183, 3.842, 23.263], [8.164, 0.202, 18.19], [0.18, 7.34, 23.266], [0.351, 9.076, 19.887], [1.329, 5.588, 23.685], [8.33, 8.947, 19.983], [1.329, 2.095, 23.678], [5.944, 0.634, 13.739], [3.069, 2.233, 19.986], [9.603, 0.163, 16.196], [2.765, 5.593, 22.154], [8.015, 9.093, 22.163], [4.132, 2.094, 23.623], [9.682, 3.798, 19.589], [6.573, 2.093, 23.683], [5.471, 4.567, 17.504], [2.958, 0.392, 18.184], [8.017, 2.093, 22.162], [9.778, 7.322, 19.594], [2.764, 2.094, 22.149], [5.957, 2.403, 16.249], [8.294, 2.044, 19.983], [9.427, 7.34, 21.681], [5.612, 9.278, 20.063], [4.366, 3.854, 19.476], [7.253, 2.029, 18.039], [4.174, 7.341, 21.671], [2.21, 7.154, 12.629], [2.711, 7.574, 14.198], [9.287, 1.182, 14.206], [1.294, 8.015, 15.272], [1.534, 5.523, 18.77], [4.523, 5.615, 11.067], [5.505, 8.584, 15.336], [7.766, 10.028, 15.357], [4.403, 9.324, 16.568], [2.137, 10.3, 11.943], [0.805, 6.164, 12.903], [6.934, 9.293, 18.688], [5.654, 6.931, 11.273], [3.796, 0.48, 15.317], [3.512, 3.137, 17.53], [5.555, -0.146, 17.768], [3.808, 8.052, 17.944], [9.387, 1.829, 11.645], [1.943, 0.264, 15.309], [3.823, 2.092, 13.241], [8.14, 3.836, 18.197]]}, "run_times": ["melt and quench of 2 cells with the learned potential PET-MAD, 64 runs (165 atoms): 2,608 to 5,691 s each on 4 vCPUs (AMD EPYC, Intel Xeon).", "r²SCAN relaxation, 128 runs (165 atoms): 103 to 816 s each on 16 vCPUs (AMD EPYC, Intel Xeon).", "HSE06 single point, 4 runs (165 atoms): 396 to 759 s each on 16 vCPUs (AMD EPYC)."]}